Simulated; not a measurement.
{"formula": "Ca6TeSe5", "space_group": "C2/m", "property": "Seebeck coefficient against doping and temperature", "of": {"carriers": "holes"}, "method": {"name": "Boltzmann equation at a constant relaxation time, on HSE06's bands with spin–orbit coupling, as our own script fitted them to its levels and r²SCAN's", "program": "The DFT code and BoltzTraP2 26.3.1", "known_error": "In our only tests with gaps over 1 eV in r²SCAN, on three oxides and TiCoSb, whose gaps reach 2.2 eV, it fell short of all 14 measured coefficients, typically by a third."}, "notes": ["BoltzTraP2 interpolated the bands from 400 k-points that symmetry leaves distinct, and misses further points near the edges by about 2 meV.", "Each mass is that of one parabolic band with as many holes and the same conductivity or Seebeck coefficient.", "The values without an axis are for grains of all orientations side by side. In so low a symmetry the axes are the conductivity's principal ones, which are found anew at each doping and temperature.", "While one sign of carrier conducts, the coefficient depends on how the relaxation time changes with energy, and not on its length. The second set of values has scattering in proportion to the density of states, which in doped crystals missed measurements by more, nearly always falling short, and sometimes had the wrong sign.", "The highest power factor is sought among the dopings of 10¹⁷ to 10²¹ per cm³ that give the coefficient the carriers' own sign, and leave the Fermi level within 0.5 eV of the gap.", "Doping only moves the Fermi level in the static crystal's bands, which is crude at 10²¹ per cm³. Phonon drag and polarons are left out, and whether the crystal can be so doped or so heated isn't calculated.", "The remaining notes are on the crystal's structure and ground state.", "The gap in r²SCAN+rVV10 is typically 20 to 30% too narrow, by our tests.", "With spin–orbit coupling a gap in r²SCAN+rVV10 is usually too narrow, so it needn't be nearer the real one than the gap without."], "values": {"net_doping_per_cm3": [1e+18, 1e+19, 1e+20, 1e+21], "seebeck_coefficient_microvolt_per_K": {"300 K": [475, 281, 112, 29], "600 K": [568, 371, 185, 58], "900 K": [624, 427, 235, 83]}, "seebeck_coefficient_with_scattering_by_density_of_states_microvolt_per_K": {"300 K": [406, 220, 72, 4], "600 K": [507, 311, 131, 11], "900 K": [560, 363, 173, 24]}, "seebeck_coefficient_by_axis_microvolt_per_K": {"best conducting": {"300 K": [467, 274, 110, 30], "600 K": [565, 369, 184, 59], "900 K": [623, 426, 235, 85]}, "second": {"300 K": [479, 284, 113, 29], "600 K": [571, 373, 186, 58], "900 K": [626, 428, 236, 83]}, "third": {"300 K": [482, 286, 112, 29], "600 K": [570, 372, 185, 57], "900 K": [625, 427, 235, 82]}}, "conductivity_over_relaxation_time_1e18_per_ohm_m_s": {"300 K": [0.045, 0.45, 4.3, 30], "600 K": [0.042, 0.41, 4.0, 29], "900 K": [0.038, 0.37, 3.6, 27]}, "conductivity_over_relaxation_time_by_axis_1e18_per_ohm_m_s": {"best conducting": {"300 K": [0.049, 0.48, 4.5, 31], "600 K": [0.044, 0.43, 4.1, 30], "900 K": [0.039, 0.39, 3.7, 28]}, "second": {"300 K": [0.043, 0.43, 4.2, 30], "600 K": [0.041, 0.4, 3.9, 29], "900 K": [0.037, 0.37, 3.6, 27]}, "third": {"300 K": [0.042, 0.43, 4.2, 30], "600 K": [0.041, 0.4, 3.9, 28], "900 K": [0.037, 0.37, 3.5, 26]}}, "fermi_level_below_the_valence_band_top_eV": {"300 K": [-0.07, -0.01, 0.09, 0.34], "600 K": [-0.21, -0.09, 0.06, 0.33], "900 K": [-0.37, -0.19, 0.01, 0.31]}, "conductivity_mass_in_electron_masses": {"300 K": [0.63, 0.63, 0.66, 0.93], "600 K": [0.68, 0.68, 0.71, 0.97], "900 K": [0.75, 0.75, 0.78, 1.0]}, "seebeck_mass_in_electron_masses": {"300 K": [0.87, 0.88, 0.89, 0.98], "600 K": [0.89, 0.9, 0.91, 0.98], "900 K": [0.92, 0.92, 0.93, 0.97]}, "highest_power_factor_over_relaxation_time_1e10_W_per_m_K2_s": {"300 K": 5.5, "600 K": 14, "900 K": 24}, "doping_at_that_power_factor_per_cm3": {"300 K": 7e+19, "600 K": 2e+20, "900 K": 3e+20}, "seebeck_coefficient_at_that_power_factor_microvolt_per_K": {"300 K": 136, "600 K": 142, "900 K": 150}, "gap_of_these_bands_eV": 2.58}, "structure": {"cell": {"a": 7.333, "b": 12.696, "c": 7.328, "beta": 109.5}, "sites": [["Ca", "4i", 0.2591, 0, 0.7443], ["Ca", "8j", 0.2427, 0.3277, 0.7452], ["Te", "2a", 0, 0, 0], ["Se", "2d", 0, 0.5, 0.5], ["Se", "4g", 0, 0.3334, 0], ["Se", "4h", 0, 0.1649, 0.5]], "relaxed_in": "r²SCAN+rVV10", "starting_structure": "a calculated one from the Alexandria database"}, "ground_state": {"method": "r²SCAN+rVV10", "program": "dft", "energy_above_hull_meV_per_atom": 16, "magnetic_order": "none"}, "notes_on_the_results": {"notes": ["The bands are r²SCAN's, corrected by a fit to HSE06's own levels at 38 k-points. Near the edges the fit misses a point that is left out of it by about 8 meV, on average.", "The bands have a gap of 2.58 eV, against a gap of 2.15 eV in r²SCAN with spin–orbit coupling.", "Within 0.3 eV of their top, the valence bands have maxima at Γ (one valley) and at Γ (one valley, 0.02 eV lower)."]}, "run_times": {"this_property": ["r²SCAN single point, 2 runs (12 atoms): 16 s (36 k-points) and 24 s (5×5×5 k-mesh) on 4 vCPUs (AMD EPYC).", "r²SCAN single point with band energies (12 atoms, 36 k-points, bands at 84 k-points): 14 s on 16 vCPUs (AMD EPYC).", "r²SCAN single point with band energies (12 atoms, 36 k-points, bands at 33 k-points): 23 s on 4 vCPUs (AMD EPYC).", "r²SCAN+SOC single point with band energies, 9 runs (12 atoms, 36 k-points): from 15 s (bands at 7 k-points) to 54 s (bands at 67 k-points) on 16 vCPUs (AMD EPYC), summing to 5.7 min.", "Gaussian-process model of a hybrid's correction to the bands, 3 runs: 1 to 2 s each on 4 vCPUs (AMD EPYC), summing to 4 s.", "HSE06+SOC single point with band energies, 3 runs (12 atoms, 18 k-points, light settings): from 38 s (bands at 9 k-points) to 69 s (bands at 12 k-points) on 32 vCPUs (AMD EPYC), summing to 2.9 min.", "BoltzTraP2, band interpolation and Boltzmann transport (12 atoms, 7 bands, 400 irreducible k-points): 4 s on 4 vCPUs (AMD EPYC).", "BoltzTraP2, band interpolation and search for valleys (12 atoms, 7 bands, 400 irreducible k-points): 3 s on 4 vCPUs (AMD EPYC).", "Together these used 3.2 vCPU-hours."]}}